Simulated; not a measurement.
{"formula": "Cu2Al2Te3S", "space_group": "C2", "property": "relaxed structure and formation energy", "method": {"name": "r²SCAN+rVV10", "program": "dft", "known_error": "On compounds with a large volume per atom in our tests, it missed measured formation enthalpies by 0.06 eV per atom and volumes by 1.7% on average. Its competing phases and elements may have used any of our builds. Put on one zero, their energies agreed within 0.13 meV per atom in nine of ten, but about one magnetic run in fifty ended in another state."}, "notes": ["A learned potential took the relaxation's first steps, and DFT finished it. No distortion of lower symmetry was looked for, except any that an order of spins or orbitals brings, so the crystal may be unstable against one.", "The values with spin–orbit coupling rest on a further run, with no atom moved. All the others leave it out.", "The hull is built from a list of measured and predicted phases of these elements, in the same method. Most of those were relaxed by a learned potential and then loosely by DFT, which in a few left the potential's cell as it was.", "In our tests the cohesive energies of 22 transition metals missed by 0.4 eV per atom on average, and a compound carries its elements' errors in proportion.", "A label such as Te1 counts that element's sites, in the structure's order.", "The formation energy is relative to fcc Cu, fcc Al, trigonal Te and orthorhombic S₈.", "Our list of phases has no other structure of this formula, so none was compared.", "r²SCAN+rVV10 puts Cu's and Ag's filled d levels too high, so such a compound's gap is typically 0.6 to 1.1 eV too narrow, and can close."], "structure": {"cell": {"a": 12.879, "b": 5.823, "c": 5.836, "beta": 116.21}, "sites": [["Cu", "4c", 0.1137, 0, 0.8369], ["Al", "4c", 0.1178, 0.4522, 0.387], ["Te", "2a", 0, 0.7277, 0], ["Te", "4c", 0.2496, 0.7212, 0.7611], ["S", "2b", 0, 0.229, 0.5]], "relaxed_in": "r²SCAN+rVV10", "before_relaxation": {"source": "a calculated one from the Open Quantum Materials Database", "space_group": "C2", "cell": {"a": 13.005, "b": 5.888, "c": 5.896, "beta": 116.38}, "sites": [["Cu", "4c", 0.1142, 0, 0.8392], ["Al", "4c", 0.1172, 0.4526, 0.3877], ["Te", "2a", 0, 0.7287, 0], ["Te", "4c", 0.2497, 0.7238, 0.7604], ["S", "2b", 0, 0.2279, 0.5]]}}, "values": {"formation_energy_eV_per_atom": -0.508, "energy_above_hull_meV_per_atom": 33, "cohesive_energy_eV_per_atom": 3.8, "band_gap_eV": 1.42, "gap_is_direct": true, "least_direct_gap_eV": 1.42, "density_g_per_cm3": 5.04, "volume_Å3_per_atom": 24.54, "magnetic_order": "none", "formation_energy_with_spin_orbit_eV_per_atom": -0.5, "band_gap_with_spin_orbit_eV": 1.35, "least_direct_gap_with_spin_orbit_eV": 1.35, "dimensions_of_bonding": 3, "is_polar": true, "nearest_neighbours_Å": {"Cu–S": 2.29, "Al–S": 2.3, "Cu–Te": 2.56}, "neighbours": {"Cu": "1 S at 2.29 Å and 3 Te (1 at 2.56, 1 at 2.57 and 1 at 2.61 Å) [CuSTe₃ tetrahedron, angles 102 to 117°]", "Al": "1 S at 2.30 Å and 3 Te (1 at 2.60, 1 at 2.61 and 1 at 2.64 Å) [AlSTe₃ tetrahedron, angles 104 to 115°]", "Te1": "2 Cu at 2.61 Å and 2 Al at 2.64 Å", "Te2": "2 Cu at 2.56 and 2.57 Å and 2 Al at 2.60 and 2.61 Å", "S": "2 Cu at 2.29 Å and 2 Al at 2.30 Å"}, "shortest_distances_of_other_pairs_Å": {"Cu–Cu": 3.72, "Cu–Al": 3.74, "Al–Al": 3.81}, "lowest_mixture_of_other_formulas": [{"formula": "CuAlTe2", "space_group": "I-42d", "share_of_atoms": 0.688, "formation_energy_eV_per_atom": -0.398, "structure_is_from": "the Materials Project"}, {"formula": "CuAl5S8", "space_group": "F-43m", "share_of_atoms": 0.219, "formation_energy_eV_per_atom": -1.194, "structure_is_from": "the Materials Project"}, {"formula": "Cu7Te4", "space_group": "P-3m1", "share_of_atoms": 0.086, "formation_energy_eV_per_atom": -0.071, "structure_is_from": "OQMD"}, {"formula": "Cu", "share_of_atoms": 0.008}], "energy_above_that_mixture_meV_per_atom": 33}, "notes_on_the_results": {"notes": ["Through its 3 Te and 1 S, Cu shares corners with 4 Cu (Cu–S/Te–Cu 105 to 114°) and 8 Al. Through its 3 Te and 1 S, Al shares corners with 8 Cu and 4 Al (Al–S/Te–Al 105 to 111°).", "No moments survive from a start with parallel spins.", "The band gap is direct, at Γ."]}, "run_times": {"relaxation_and_ground_state": ["The learned potential PET-MAD, first guess at the structure, which DFT may not use (8 atoms): 13 s on 4 vCPUs (Intel Xeon).", "r²SCAN+rVV10 single point, 3 runs (8 atoms): from 11 s (32 k-points) to 22 s (48 k-points, spin-polarised) on 4 vCPUs (Intel Xeon), summing to 49 s.", "r²SCAN+rVV10 relaxation (8 atoms, 48 k-points, 5 steps): 20 s on 4 vCPUs (Intel Xeon Platinum 8375C).", "r²SCAN+rVV10 single point with band energies, 2 runs (8 atoms, 48 k-points): 29 s (bands at 20 k-points) and 35 s (bands at 106 k-points) on 4 vCPUs (Intel Xeon).", "r²SCAN+rVV10+SOC single point with band energies (8 atoms, 32 k-points, bands at 9 k-points): 17 s on 4 vCPUs (AMD EPYC 9R45).", "Together these used 11 vCPU-minutes."]}}